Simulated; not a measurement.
{"formula": "BaPdCl4", "space_group": "Pbcn", "property": "lattice thermal conductivity", "of": {"temperature_K": 300}, "method": {"name": "harmonic phonons by finite displacements in r²SCAN+rVV10", "program": "Our DFT code for the forces and phonopy 4.13 for the interpolation, with our own scripts for the force constants and sums", "known_error": "In our tests of r²SCAN, 11 of 136 crystals with a measured structure had an imaginary mode, and in 7 crystals whose lowest mode was at 20i to 73i cm⁻¹, VASP's lay within 9 cm⁻¹ of it."}, "notes": ["Wavevectors q are in the reciprocal axes of the conventional cell.", "The remaining notes are on the crystal's structure and ground state.", "In our tests on compounds of Rh, Ir, Pd, Pt or Au with oxygen or a halogen, the gap in r²SCAN+rVV10 was typically 30 to 50% narrower than HSE06's, which may itself be too wide."], "values": {"conductivity_W_per_m_K": null}, "structure": {"cell": {"a": 6.849, "b": 12.544, "c": 7.408}, "sites": [["Ba", "4c", 0, 0.352, 0.25], ["Pd", "4a", 0, 0, 0], ["Cl", "8d", 0.1094, 0.1734, 0.5318], ["Cl", "8d", 0.2057, 0.4361, 0.6085]], "relaxed_in": "r²SCAN+rVV10", "starting_structure": "a measured one from the Crystallography Open Database"}, "ground_state": {"method": "r²SCAN+rVV10", "program": "our DFT code", "energy_above_hull_meV_per_atom": 16, "magnetic_order": "none"}, "notes_on_the_results": {"notes": ["No conductivity was calculated, since the Boltzmann equation needs every phonon to be real.", "There are imaginary modes at 2 of the 8 wavevectors that were calculated. The lowest calculated mode is 12i cm⁻¹ at q = (1/2, 1/2, 0). It has 38% of its kinetic energy on Ba, 34% on Cl and 27% on Pd. So the crystal would probably distort at 0 K, unless zero-point motion prevents it. Heat can make such a structure stable, which harmonic phonons can't show."]}, "run_times": {"this_property": ["Our DFT code, r²SCAN+rVV10 single point, 89 runs: from 20 s (24 atoms, 64 k-points) to 78 s (48 atoms, 32 k-points) on 16 vCPUs (AMD EPYC), summing to 70 min.", "Our DFT code, r²SCAN DFPT permittivity and Born charges with their ground state (24 atoms, 36 k-points, further k-points of its own for the field's response): 50 s on 16 vCPUs (AMD EPYC).", "phonopy, phonon spectrum and thermal properties from given force constants (24 atoms): 8 s on 4 vCPUs (Intel Xeon).", "phonopy, phonon density of states from given force constants (24 atoms): 2 s on 4 vCPUs (Intel Xeon).", "Together these used 19 vCPU-hours."]}}